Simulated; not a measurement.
{"formula": "KNd3Te8", "space_group": "P2_1/c", "property": "effective masses", "method": {"name": "r²SCAN+rVV10 without spin–orbit coupling or phonons, as the bare bands' conductivity masses, averaged over each edge's carriers at 300 K", "program": "Our DFT code and BoltzTraP2 26.3.1", "known_error": "We have no test with 4f electrons in the core, and in our tests against HSE06 with spin–orbit coupling, r²SCAN's mean masses were 8% off for the electrons of 12 semiconductors and 13% off for the holes of nine, which were mostly too light."}, "notes": ["A carrier's mass is the harmonic mean over directions.", "The distance to the next band is the least at one k-point, among the states within 0.1 eV of the edge.", "Spin–orbit coupling on its heavy atoms can change the masses markedly.", "Real 4f levels, which are left out, can lie within the gap, and then take the place of a band edge.", "Spin–orbit coupling splits a degenerate valence top, and can make the holes' density-of-states mass lighter.", "Coordinates of k are in the reciprocal axes of the conventional cell.", "The remaining notes are on the crystal's structure and ground state.", "Nd is calculated as trivalent, with its 4f electrons held in the core, so their moment and levels are left out. Its PAW file is pslibrary's, regenerated with an added f projector that was set by agreement with VASP.", "Without spin–orbit coupling, a narrow gap in r²SCAN+rVV10 of a compound of Sb, Te, Hg or Tl can be too wide as well as too narrow.", "With spin–orbit coupling a gap in r²SCAN+rVV10 is usually too narrow, so it needn't be nearer the real one than the gap without.", "The ground state's values with spin–orbit coupling are our DFT code's without it, plus the changes that VASP finds in r²SCAN, since our DFT code can't add it with our PAW files that hold 4f electrons in the core."], "caution": "The crystal's structure or ground state is in some doubt; see the notes after the results.", "values": {"electron_mass_mₑ": 0.48, "electron_masses_by_direction_mₑ": {"along b": 0.32, "along c": 0.35, "normal to the bc plane": 4.3}, "electron_density_of_states_mass_mₑ": 0.71, "effective_density_of_conduction_states_at_300_K_per_cm3": 1.5e+19, "conduction_bottom_at": "zone-boundary point k = (0.5, 0, 0)", "distance_to_the_next_conduction_band_eV": 0.0, "hole_mass_mₑ": 0.31, "hole_masses_by_direction_mₑ": {"along c": 0.15, "along b": 0.32, "normal to the bc plane": 13}, "hole_density_of_states_mass_mₑ": 2.2, "effective_density_of_valence_states_at_300_K_per_cm3": 8.4e+19, "valence_top_at": "near k = (0.42, 0.5, 0.25)", "distance_to_the_next_valence_band_eV": 0.0}, "structure": {"cell": {"a": 13.926, "b": 12.906, "c": 8.976, "beta": 99.24}, "sites": [["K", "4e", 0.0361, 0.091, 0.2591], ["Nd", "4e", 0.3438, 0.7492, 0.0864], ["Nd", "4e", 0.3475, 0.0849, 0.0799], ["Nd", "4e", 0.3496, 0.084, 0.5948], ["Te", "4e", 0.1568, 0.7243, 0.7896], ["Te", "4e", 0.1636, 0.5802, 0.5509], ["Te", "4e", 0.1644, 0.579, 0.0308], ["Te", "4e", 0.1656, 0.0967, 0.7911], ["Te", "4e", 0.1679, 0.2493, 0.542], ["Te", "4e", 0.4116, 0.5797, 0.8507], ["Te", "4e", 0.4136, 0.5855, 0.356], ["Te", "4e", 0.4171, 0.2454, 0.3545]], "relaxed_in": "r²SCAN+rVV10", "starting_structure": "a calculated one from the Materials Project"}, "ground_state": {"method": "r²SCAN+rVV10", "program": "our DFT code", "energy_above_hull_meV_per_atom": 0, "magnetic_order_without_4f_moments": "none"}, "notes_on_the_results": {"notes": ["Two bands meet at the valence top, to within 5 meV.", "The remaining notes are on the crystal's structure and ground state.", "The ground state's band edges weren't searched for again with spin–orbit coupling, so its gap with that may be too wide."]}, "run_times": {"this_property": ["Our DFT code, r²SCAN+rVV10 single point with band energies, 7 runs (48 atoms, 16 k-points): from 27 s (bands at 1 k-point) to 13 min (bands at 261 k-points) on 16 vCPUs (Intel Xeon), summing to 48 min.", "BoltzTraP2, band interpolation and Boltzmann transport (48 atoms, 10 bands, 623 irreducible k-points): 10 s on 4 vCPUs (AMD EPYC).", "Together these used 13 vCPU-hours."]}}